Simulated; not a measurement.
{"formula": "RhPd3Pt4", "space_group": "I4/mmm", "property": "optical response and colour of a metal", "method": {"name": "r²SCAN", "program": "dft", "known_error": "In our tests on 21 metals, its reflectance near 633 nm missed the measured one by 4 percentage points in the median, but by 19 to 28 in copper, TiN and AuAl₂, and in an earlier test by 38 in VN."}, "notes": ["The spectrum is that of independent particles, without local fields or spin–orbit coupling. The free electrons' damping isn't calculated, but taken as 0.1 eV. The transitions between bands are smeared by 0.1 eV, and their lifetimes, which would smooth peaks and dips, are left out.", "A reflectance is a flat surface's at normal incidence, and the colour is that of its mirror reflection in daylight. They and ε are means over polarisations. The film is free-standing and has that mean ε, and the sunlight is AM1.5G. The sphere is far smaller than the wavelength, and a value for a range is a mean over photon energy.", "These are the figures of the magnetic order that is given, and can change much with that order. The plasma energy and colour can be far off if the moments are false.", "The lowest plasmon is taken as the first energy at which ε₁ rises through zero with an ε₂ under 2, or under 5 if that zero is sharp.", "The remaining notes are on the crystal's structure and ground state.", "The magnetic orders were compared without spin–orbit coupling, which is strong on Rh, and can change which is lowest.", "r²SCAN can give a metal moments that are too large, or that the real one lacks, and can choose the wrong order."], "structure": {"cell": {"a": 3.901, "c": 15.739}, "sites": [["Rh", "2a", 0, 0, 0], ["Pd", "2b", 0, 0, 0.5], ["Pd", "4e", 0, 0, 0.2498], ["Pt", "8g", 0, 0.5, 0.123]], "relaxed_in": "r²SCAN", "starting_structure": "a calculated one from the Alexandria database"}, "values": {"unscreened_plasma_energy_of_free_electrons_eV": 6.23, "least_unscreened_plasma_energy_over_polarisations_eV": 5.68, "polarisation_of_plasmon_and_onset": "across c", "lowest_plasmon_eV": null, "interband_onset_eV": null, "reflectance_percent": {"450 nm": 71, "550 nm": 76, "633 nm": 78, "650 nm": 78}, "permittivity_at_633_nm": {"ε1": -24, "ε2": 23}, "interband_ε2": {"0.5 eV": 159, "0.75 eV": 81, "1 eV": 54, "1.25 eV": 40, "1.5 eV": 32, "2 eV": 22, "3 eV": 12, "5 eV": 4.3}, "plasmonic_quality_−ε1/ε2_at_633_nm": 1.0, "colour_CIELAB": {"L*": 90, "a*": 0, "b*": 4, "C*": 4}, "sunlight_absorbed_by_an_opaque_piece_percent": 20, "daylight_through_a_10_nm_film_percent": 17, "width_of_hyperbolic_range_eV": 0.0, "absorption_of_a_small_sphere_in_water_um2_per_um3": {"400 to 700 nm": 11, "700 to 1350 nm": 2.0}, "mean_interband_ε2_from_800_to_2500_nm": 64}, "ground_state": {"method": "r²SCAN", "program": "dft", "energy_above_hull_meV_per_atom": 15, "magnetic_order": "ferromagnetic"}, "notes_on_the_results": {"notes": ["The free electrons' plasma energy is 6.23 eV (6.5 across c and 5.7 along c). The plasmon is given for light polarised across c, where the crystal conducts best. That polarisation's ε₁ first rises through zero at 7.74 eV, but with an ε₂ of 2.8 that is too damped to count as a plasmon. With such a loss a zero counts only if its width is under a fifth of its energy, and this one's width is 6.55 eV. That polarisation has no plasmon up to 24 eV.", "For light polarised across c, the ε₂ of the transitions between bands is already over 1 at 0.3 eV, the lowest energy that is looked at, so no onset is given.", "The absorption of a small sphere of it in water has no strong, clear peak between 0.5 and 5 eV, but rises to 123 μm² per μm³ by 5 eV. The sphere's plasmon needs ε₁ near −3.5 and a small ε₂.", "From 7.58 eV to 7.73 eV, ε₁ is negative for one polarisation and positive for another. But to count as hyperbolic it has to be larger in size than ε₂ in both, and no such range is 0.05 eV wide. Within that stretch it comes nearest at 7.65 eV, where ε is −0.07 + 2.8i across c and 0.06 + 2.7i along c.", "The remaining notes are on the crystal's structure and ground state.", "Spin–orbit coupling takes the ground state's largest spin moment from 0.76 to 0.39 μB."]}, "run_times": {"this_property": ["r²SCAN single point with independent-particle optics (8 atoms, 784 k-points, 392-point k-mesh for the optics, 152 bands, k·p interpolation between the k-points, spin-polarised): 3.7 min on 4 vCPUs (AMD EPYC)."]}}